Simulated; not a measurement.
{"material": "amorphous Si₇₈C₂₂ at 2.298 g/cm³", "family": "covalent amorphous films", "design": {"base": "Si", "second": "C", "second_percent": 22, "third": null, "third_percent": 0, "fourth": null, "fourth_percent": 0, "packing": 95}, "nominal_atomic_percent": {"C": 22.0, "Si": 78.0}, "method": "One cell of this glass, which learned potentials quenched from the melt and DFT then relaxed. One cell's values scatter about the glass's. Springs hindered gas molecules from forming while it was hot, and where there is Si they also hinder any O from bonding to C or H. The density is an input. So fast a quench leaves far more dangling bonds than a real film has, and the composition may really crystallise or unmix. VASP then calculated the cells in r²SCAN+rVV10 at one k-point, without spin. A cell counts as relaxed if no force is over 0.15 eV/Å. A learned potential proposes how the ions follow a strain or a field, and directions in which it slides are pinned. That can leave one cell's modulus a fifth too high. The moduli are Voigt's averages, an upper bound. Neighbours are counted within 0.4 Å of the sum of their covalent radii but not across four-membered rings, and their means are over the atoms other than hydrogen. The mean bond length averages each kind of bond's median, and leaves out bonds to hydrogen. The formation energy is from the elements' crystals and molecules, whose runs had their own cutoff and k-meshes, with no correction. The electrons' responses are plain r²SCAN's. The spectrum is of independent electrons on a finer mesh, with the empty bands raised by HSE06's shift. The index is at 633 nm, from ε∞ in a finite field, with that spectrum's dispersion. A defect's absorption can pull a cell's index below √ε∞.", "check_against_measurements": {"summary": "Against measurements on deposited films, at their measured densities, this method's mean error, and its root-mean-square error in a change, were: Young's modulus 15% high and 31% (9 cases, and 4 with no value); index 31% high and 76% (10 cases, and 7 with no value); dielectric constant κ 4% low and 23% (13 cases, and 1 with no value). Over amorphous materials of all sorts, they were 1% high and 2% for 50 bond lengths, and 1% high and 13% for 53 coordination numbers. The index did no better than predicting no change. No formation energy or thermal conductivity was compared.", "properties": {"Young's modulus": {"bar": "missed, with an error in a change of 31%, against a bar of 22% and 143% for predicting no change", "least_change_taken_as_resolved": "37%"}, "dielectric constant κ": {"bar": "missed, with an error in a change of 23%, against a bar of 15% and 40% for predicting no change", "least_change_taken_as_resolved": "27%"}, "mean bond length": {"bar": "missed, with an error in a change of 2.7% among films, against a bar of 2% and 22% for predicting no change", "least_change_taken_as_resolved": "4%"}, "mean coordination number": {"bar": "missed, with an error in a change of 13% (15% among films), against a bar of 10% and 69% for predicting no change", "least_change_taken_as_resolved": "17%"}}, "failed": {"refractive index": "an error in a change of 76%, against a bar of 3.5% and 18% for predicting no change"}}, "atoms_in_the_cell": {"C": 22, "Si": 78}, "density_g_per_cm3": 2.298, "youngs_modulus_gpa": 136.545, "mean_coordination": 3.88, "mean_bond_length_angstrom": 2.194, "formation_energy_ev_per_atom": 0.265, "pressure_gpa": -6.499, "static_dielectric_constant": 16.174, "refractive_index": 3.937, "bulk_modulus_gpa": 66.893, "shear_modulus_gpa": 58.866, "electronic_dielectric_constant": 12.975, "hse06_gap_between_levels_at_gamma_ev": 0.958, "failures": [], "structure_from_the_learned_potential": {"cubic_cell_side_angstrom": 12.105, "positions_angstrom": {"C": [[3.117, 4.99, 2.114], [0.684, 8.373, 2.391], [3.62, 7.958, 2.598], [3.159, 1.96, 1.651], [1.434, 3.829, 11.886], [1.82, 6.846, 12.074], [2.1, 9.222, 5.031], [11.798, 8.998, 11.35], [4.794, 7.033, 11.927], [5.031, 5.761, 4.483], [1.254, 3.078, 3.765], [0.007, 5.32, 2.006], [0.052, 4.279, 6.36], [1.763, 6.161, 4.522], [4.578, 3.868, 11.943], [6.485, 5.143, 10.113], [0.325, 7.488, 6.899], [10.761, 6.787, 4.372], [11.104, 5.777, 11.305], [2.807, 9.601, 0.145], [10.134, 7.699, 1.379], [3.285, 5.349, 9.725]], "Si": [[3.579, 4.82, 7.888], [0.229, 2.43, 0.402], [1.777, 3.583, 6.91], [4.244, 4.34, 3.521], [11.736, 9.839, 2.974], [5.456, 8.85, 5.677], [4.81, 2.282, 10.931], [5.147, 7.497, 3.669], [2.393, 6.923, 10.154], [4.777, 2.108, 2.714], [8.706, 4.325, 7.74], [7.468, 6.13, 8.946], [4.853, 5.373, 10.871], [8.626, 10.147, 10.36], [9.128, 8.429, 6.993], [10.422, 12.075, 7.429], [0.456, 9.224, 6.048], [1.693, 7.949, 8.154], [10.453, 1.743, 8.991], [1.402, 0.055, 9.625], [7.174, 11.718, 3.632], [10.629, 10.551, 11.596], [3.626, 9.796, 1.927], [3.949, 0.746, 0.409], [9.517, 4.939, 0.021], [6.566, 10.343, 11.645], [0.013, 9.067, 9.472], [0.164, 6.138, 5.589], [10.502, 7.537, 11.645], [11.442, 7.0, 2.548], [2.999, 11.186, 11.147], [0.432, 11.948, 3.63], [4.51, 2.657, 8.597], [10.279, 8.621, 4.847], [10.856, 3.861, 1.595], [8.337, 7.772, 10.568], [1.804, 4.139, 10.06], [9.931, 9.6, 1.6], [11.71, 5.45, 9.537], [6.475, 7.977, 0.059], [3.456, 6.123, 5.676], [8.735, 6.48, 1.752], [11.798, 3.065, 4.902], [0.58, 5.466, 0.233], [7.028, 7.259, 6.819], [8.623, 1.607, 4.442], [6.831, 5.411, 5.25], [6.534, 1.764, 7.856], [2.502, 10.854, 3.987], [9.117, 5.678, 3.973], [1.502, 4.881, 3.114], [1.382, 1.758, 2.371], [10.992, 3.921, 7.898], [5.724, 11.264, 5.513], [11.606, 0.704, 10.898], [2.795, 2.841, 4.888], [2.175, 2.149, 8.742], [6.128, 3.041, 0.604], [3.892, 8.506, 10.994], [7.014, 7.981, 2.344], [5.574, 11.34, 1.546], [3.426, 6.678, 1.173], [10.86, 0.848, 5.223], [11.049, 7.428, 8.204], [7.591, 4.009, 11.045], [3.983, 0.609, 4.575], [3.272, 8.431, 6.354], [3.042, 3.655, 0.801], [4.981, 10.474, 9.932], [8.393, 9.665, 3.32], [9.839, 3.466, 3.616], [7.451, 3.125, 6.046], [2.04, 7.906, 3.647], [8.261, 2.589, 9.294], [0.22, 10.826, 7.968], [8.586, 10.588, 8.001], [1.19, 8.566, 0.438], [6.35, 11.481, 7.808]]}}, "structure_relaxed_by_dft": {"cubic_cell_side_angstrom": 12.105, "positions_angstrom": {"C": [[3.105, 5.0, 2.114], [0.667, 8.362, 2.406], [3.607, 7.967, 2.594], [3.189, 1.958, 1.659], [1.436, 3.824, 11.885], [1.807, 6.854, 12.071], [2.117, 9.241, 5.041], [11.78, 9.006, 11.356], [4.781, 7.071, 11.911], [5.023, 5.77, 4.477], [1.264, 3.068, 3.76], [12.102, 5.304, 2.002], [0.071, 4.261, 6.368], [1.76, 6.158, 4.522], [4.58, 3.919, 11.972], [6.467, 5.12, 10.067], [0.314, 7.503, 6.877], [10.746, 6.755, 4.371], [11.095, 5.753, 11.296], [2.785, 9.637, 0.151], [10.122, 7.668, 1.375], [3.277, 5.352, 9.723]], "Si": [[3.574, 4.83, 7.876], [0.239, 2.416, 0.406], [1.799, 3.55, 6.923], [4.258, 4.338, 3.503], [11.725, 9.835, 2.985], [5.452, 8.853, 5.658], [4.969, 2.351, 11.005], [5.139, 7.495, 3.641], [2.409, 6.93, 10.172], [4.827, 2.164, 2.69], [8.715, 4.342, 7.731], [7.461, 6.136, 8.933], [4.855, 5.393, 10.86], [8.606, 10.125, 10.368], [9.114, 8.431, 7.012], [10.431, 12.059, 7.443], [0.491, 9.246, 6.078], [1.681, 7.929, 8.162], [10.448, 1.746, 8.967], [1.38, 0.062, 9.642], [7.183, 11.671, 3.642], [10.597, 10.554, 11.619], [3.622, 9.804, 1.926], [3.994, 0.776, 0.391], [9.494, 4.898, 12.102], [6.537, 10.34, 11.656], [12.085, 9.043, 9.483], [0.166, 6.128, 5.588], [10.504, 7.515, 11.641], [11.423, 6.975, 2.541], [2.969, 11.241, 11.174], [0.436, 11.938, 3.641], [4.521, 2.696, 8.673], [10.191, 8.579, 4.841], [10.842, 3.847, 1.587], [8.348, 7.747, 10.56], [1.803, 4.136, 10.055], [9.918, 9.578, 1.602], [11.716, 5.44, 9.516], [6.47, 8.006, 0.028], [3.461, 6.11, 5.683], [8.723, 6.42, 1.742], [11.809, 3.049, 4.897], [0.578, 5.461, 0.229], [7.029, 7.252, 6.801], [8.66, 1.577, 4.425], [6.823, 5.409, 5.222], [6.513, 1.787, 7.853], [2.525, 10.877, 3.996], [9.126, 5.634, 3.943], [1.497, 4.882, 3.108], [1.401, 1.741, 2.367], [10.998, 3.906, 7.895], [5.731, 11.271, 5.523], [11.582, 0.72, 10.903], [2.823, 2.854, 4.886], [2.198, 2.13, 8.758], [6.174, 3.311, 0.752], [3.882, 8.548, 10.977], [7.014, 7.91, 2.314], [5.573, 11.327, 1.554], [3.417, 6.686, 1.168], [10.896, 0.839, 5.258], [11.031, 7.424, 8.183], [7.58, 3.959, 10.987], [4.026, 0.644, 4.564], [3.281, 8.403, 6.357], [3.041, 3.665, 0.798], [4.94, 10.521, 9.922], [8.373, 9.598, 3.309], [9.874, 3.433, 3.62], [7.464, 3.127, 6.042], [2.03, 7.908, 3.652], [8.257, 2.579, 9.25], [0.211, 10.807, 8.01], [8.581, 10.597, 8.009], [1.174, 8.57, 0.441], [6.342, 11.501, 7.81]]}}, "run_times": ["melt and quenches on learned NEPs in LAMMPS, and an anneal on PET-MAD-S 1.6, 6 runs (100 atoms): 4,339 to 4,509 s each on 4 vCPUs (AMD EPYC).", "r²SCAN+rVV10 relaxation in VASP, 6 runs (100 atoms): 411 to 1,927 s each on 16 vCPUs (AMD EPYC).", "r²SCAN response to a field in VASP, 3 runs (100 atoms): 807 to 2,002 s each on 16 vCPUs (AMD EPYC, Intel Xeon).", "r²SCAN+rVV10 force constants in VASP, 3 runs (100 atoms): 438 to 610 s each on 16 vCPUs (AMD EPYC, Intel Xeon).", "r²SCAN+rVV10 elastic constants in VASP, 6 runs (100 atoms): 618 to 1,252 s each on 16 vCPUs (AMD EPYC, Intel Xeon).", "HSE06 levels in VASP, 4 runs (100 atoms): 96 to 405 s each on 16 vCPUs (AMD EPYC, Intel Xeon).", "r²SCAN optical spectrum in VASP, 4 runs (100 atoms): 401 to 550 s each on 16 vCPUs (AMD EPYC, Intel Xeon).", "r²SCAN response to a field in VASP, with no result: 37 s on 16 vCPUs (Intel Xeon)."]}